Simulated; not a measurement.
{"film": "amorphous In–Ga oxide (In:Ga = 1:2)", "defect": "one added H", "method": "Plane-wave PAW DFT in VASP 6.6.1, with the potentials In_d, Ga_d_GW, Zn, O and H, at 450 eV, in a periodic amorphous cell of about 72 metal atoms, made self-consistent at the one k-point (¼, ¼, ¼). Each run begins with a rough one in PBEsol, which in a charged cell gives a BRMIX warning, as it starts from neutral atoms. Every run is a single point at a structure that r²SCAN relaxed in our DFT code, in a cell that a learned potential had quenched. A defect's structure is a minimum from a search about one site. It needn't be the lowest there, nor its charge the stable one. The cell has one defect for about 100 O, and a uniform background cancels any charge. Its O are matched to the perfect film's by the least movement, which also names any vacant site, and a distance from the defect is from the nearest of that site and its H. The O K edge is the absorption of X-rays by one O's 1s electron, in the dipole approximation, as the mean of three polarisations. The cell is made self-consistent, without spin, with a whole 1s electron or half of one taken from that O and from the cell, in the meta-GGA r²SCAN or LAK. With that density held, the empty levels are found at four special k-points. A line's energy is its level, plus the cost in total energy of the whole hole in the same functional, plus one constant for each method, which puts crystalline ZnO's highest peak at 537.6 eV, the median of seven published spectra, which span 1.1 eV. Lines are Gaussians, 1 eV wide at half height, and there are no vibrations or excitations of a second electron. Everything is for 528 to 548 eV. The edge is where the cross-section first reaches 0.25 Mb, the mean energy is weighted by it, and a peak is a maximum that stands out by 3% of the highest. An initial-state shift is the depth of r²SCAN's 1s level with no hole, less the mean in the perfect cell. For that, the levels of the half of the atoms that lie furthest from the defect are aligned with the perfect cell's. The O is the hydroxyl's, or at a vacancy the one within 4 Å whose level the vacancy changes most, up or down. It's compared with the O at the same site of the perfect film. A film's spectrum would be the mean over all its O. The initial-state shifts aren't corrected for the charged defect's periodic images or background. In, Ga and Zn count as bonded to O within 2.65, 2.35 and 2.5 Å, and to H within 2.45, 2.2 and 2.25, and H to O within 1.3.", "film's_making": "The film is modelled by 8 cubic, periodic and stoichiometric cells of 180 atoms, with no surface and no hydrogen of their own. A learned potential cooled each from a melt, at 10 K/ps from 1,900 to 700 K, at no pressure. r²SCAN relaxed the cells to zero pressure, though a cube keeps a shear stress of about 1 GPa, and aged them: it put a vacancy (neutral, and +2) or a proton at each O, or a hydride beside each metal atom, relaxed, undid that and relaxed again, and kept any form that was over 0.04 eV lower with no O–O or metal–metal bond. A wider search can still find lower ones. A sputtered or ALD film isn't made so, and its structure may differ.", "known_errors": "At three sites in r²SCAN with a whole hole, a 3×3×3 mesh in place of the four k-points changed the cross-section by 1% on average, and moved the edge and peaks by at most 0.1 eV, though a faint peak can come or go. No larger cell was tried, and no second code has repeated a spectrum.", "lab_check": "Six measured peaks of crystalline β-Ga₂O₃, In₂O₃ and Mg(OH)₂ were compared with our nearest ones. On the scale that we had fixed beforehand, from the highest peaks of ZnO and MgO, r²SCAN's with a whole hole were 1.0 eV off on average, or 30% of the peaks' spacing, which misses our bar of 15%. That matched different peaks of MgO, so after seeing the spectra we set the scale here on ZnO alone. On it the miss is 0.5 eV (15%) with a whole hole in either functional, which is no fresh test. Half a hole does as well on the oxides, but gives no separate first peak in the hydroxide. The heights weren't checked, and we found no measured spectrum of a film like these or of a defect.", "series": "O K edges: added H atoms in amorphous In–Ga oxide (In:Ga = 1:2)", "cell": {"name": "cell 7, site 105", "atoms_with_no_defect": "In24 Ga48 O108", "side_Å": 13.11, "film's_density_g/cm³": 5.82}, "charge": "+1", "hydrogen_is": "a hydroxyl", "atoms_within_4_Å_of_the_defect_or_described_below,_by_their_numbers_in_this_cell,_xyz_in_Å": "H 180: 0.00 0.00 0.00; O 84: -0.28 -0.67 -0.66; O 152: -0.24 1.24 1.72; Ga 46: -1.86 -0.06 -1.51; Ga 29: 1.14 -1.98 -0.78; O 105: 1.08 -1.06 2.22; O 136: 2.52 -1.00 -0.11; O 74: -2.55 1.40 -0.59; Ga 67: -0.73 -0.23 2.87; Ga 68: 2.53 0.04 1.75; O 155: 1.88 2.13 -1.51; In 8: -2.23 2.11 1.37; O 157: -1.28 0.82 -3.01; O 161: 0.54 -3.35 0.34; O 148: 3.01 1.49 0.71; Ga 57: 0.40 -2.80 2.15; In 22: 3.34 0.64 -1.33; Ga 49: 0.96 2.34 2.64; O 97: -2.52 0.40 2.63; O 88: -3.03 -1.39 -1.78; O 86: -1.10 -2.11 2.98; O 119: 1.93 -2.60 -2.30; Ga 31: 2.34 3.23 0.01", "O": "atom 84", "is": "a hydroxyl's O", "neighbours_(and_how_many_O_each_metal_has)": "Ga at 1.90 Å (4 O), Ga at 1.94 Å (4 O); H at 0.979 Å", "from_the_defect_Å": 0.98, "in_the_perfect_film": "Ga at 1.76 Å (4 O), Ga at 1.77 Å (4 O)", "moved_from_there_Å": 0.24, "initial-state_shift_in_r²SCAN_eV": 1.65, "of_which_the_change_from_the_perfect_film_eV": 2.47, "absorption_in_the_perfect_film": {"cross-section_in_Mb_at_every_0.5_eV_from_528_eV": {"r²SCAN, whole hole": "0.00 0.00 0.00 0.00 0.00 0.02 0.07 0.16 0.33 0.56 0.67 0.71 0.77 0.85 0.92 0.95 0.93 0.91 0.75 0.58 0.55 0.53 0.51 0.52 0.51 0.48 0.50 0.50 0.43 0.35 0.32 0.35 0.38 0.37 0.34 0.33 0.33 0.33 0.36 0.43 0.46", "r²SCAN, half a hole": "0.00 0.00 0.00 0.00 0.01 0.03 0.07 0.14 0.27 0.39 0.49 0.55 0.61 0.80 1.03 1.01 1.04 1.08 0.93 0.79 0.75 0.70 0.68 0.70 0.67 0.67 0.69 0.63 0.52 0.43 0.41 0.44 0.46 0.43 0.41 0.38 0.35 0.36 0.42 0.47 0.47", "LAK, whole hole": "0.00 0.00 0.00 0.00 0.00 0.03 0.09 0.18 0.37 0.61 0.71 0.76 0.80 0.82 0.92 0.97 0.89 0.82 0.69 0.55 0.50 0.47 0.47 0.49 0.50 0.47 0.48 0.49 0.43 0.34 0.32 0.35 0.37 0.35 0.32 0.31 0.31 0.31 0.35 0.42 0.45"}, "peaks_in_eV_(and_Mb)": {"r²SCAN, whole hole": "535.4 (0.95), 541.3 (0.51), 544.1 (0.39)", "r²SCAN, half a hole": "535.1 (1.04), 536.4 (1.08), 543.9 (0.46)", "LAK, whole hole": "535.4 (0.98), 539.8 (0.50), 541.3 (0.50), 544.0 (0.37)"}, "edge_eV": {"r²SCAN, whole hole": 531.81, "r²SCAN, half a hole": 531.94, "LAK, whole hole": 531.72}, "mean_energy_eV": {"r²SCAN, whole hole": 538.55, "r²SCAN, half a hole": 538.97, "LAK, whole hole": 538.42}}, "absorption_with_the_defect": {"cross-section_in_Mb_at_every_0.5_eV_from_528_eV": {"r²SCAN, whole hole": "0.00 0.00 0.00 0.00 0.00 0.00 0.00 0.00 0.00 0.00 0.00 0.01 0.05 0.20 0.56 0.92 1.18 1.63 1.85 1.66 1.21 0.96 0.91 0.89 0.83 0.81 0.72 0.50 0.37 0.33 0.38 0.44 0.46 0.41 0.31 0.27 0.28 0.33 0.33 0.31 0.31", "r²SCAN, half a hole": "0.00 0.00 0.00 0.00 0.00 0.00 0.00 0.00 0.00 0.00 0.01 0.02 0.06 0.17 0.33 0.45 0.56 0.71 0.95 1.34 1.51 1.44 1.35 1.23 1.18 1.33 1.25 0.88 0.62 0.56 0.59 0.65 0.63 0.48 0.39 0.36 0.37 0.38 0.36 0.36 0.38", "LAK, whole hole": "0.00 0.00 0.00 0.00 0.00 0.00 0.00 0.00 0.00 0.00 0.00 0.01 0.05 0.20 0.59 1.02 1.33 1.74 1.82 1.51 1.13 0.90 0.84 0.85 0.78 0.73 0.67 0.49 0.38 0.34 0.38 0.42 0.45 0.42 0.32 0.26 0.27 0.33 0.33 0.30 0.29"}, "peaks_in_eV_(and_Mb)": {"r²SCAN, whole hole": "537.0 (1.85), 543.9 (0.46)", "r²SCAN, half a hole": "538.0 (1.51), 540.6 (1.35), 543.7 (0.66)", "LAK, whole hole": "536.8 (1.85), 544.0 (0.46)"}, "edge_eV": {"r²SCAN, whole hole": 534.59, "r²SCAN, half a hole": 534.76, "LAK, whole hole": 534.59}, "mean_energy_eV": {"r²SCAN, whole hole": 539.42, "r²SCAN, half a hole": 540.33, "LAK, whole hole": 539.36}}, "change_from_the_perfect_film_eV": {"edge": {"r²SCAN, whole hole": 2.78, "r²SCAN, half a hole": 2.83, "LAK, whole hole": 2.87}, "mean energy": {"r²SCAN, whole hole": 0.86, "r²SCAN, half a hole": 1.36, "LAK, whole hole": 0.94}}, "run_times": ["r²SCAN ground state, with core levels and field gradients, in VASP, 2 runs (180 to 181 atoms): 521 to 566 s each on 16 vCPUs (Intel Xeon).", "r²SCAN single point with a core hole, and its absorption at that density, in VASP, 2 runs (180 to 181 atoms): 2,629 to 2,722 s each on 16 vCPUs (AMD EPYC).", "r²SCAN single point with half a core hole, and its absorption at that density, in VASP, 2 runs (180 to 181 atoms): 1,874 to 3,289 s each on 16 vCPUs (AMD EPYC).", "LAK single point with a core hole, and its absorption at that density, in VASP, 2 runs (180 to 181 atoms): 3,226 to 3,533 s each on 16 vCPUs (Intel Xeon).", "LAK ground state, with core levels and field gradients, in VASP, 2 runs (180 to 181 atoms): 781 to 935 s each on 16 vCPUs (Intel Xeon)."]}